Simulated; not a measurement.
{"formula": "Y3Ag2Zn9", "space_group": "Immm", "property": "surface energy and work function", "of": {"face": "(0 1 1)", "termination": "half a plane of Zn, with Zn at 0.59 Å and YAgZn at 1.42 Å beneath it as cut"}, "method": {"name": "r²SCAN on a slab", "program": "dft", "known_error": "In our r²SCAN tests, work functions were 0.2 eV too low on average and up to 0.7 (37 faces of 16 crystals), and five elements' mean surface energies within 21% of measurement; compounds' are untested."}, "notes": ["The surface stress is rough: in our test on one face of a metal, it went from 0.8 to 1.9 N/m with the mesh and the thickness.", "The cut leaves half of one plane on each side, and a face that ends in a whole plane can have very different values.", "The cut breaks 23.2 Y–Zn (3.04 to 3.48 Å), 11.6 Zn–Zn (2.62 to 2.70 Å), 5.8 Ag–Zn (2.72 Å), 5.8 Y–Ag (3.16 Å) and 2.9 Ag–Ag (3.23 Å) bonds per nm², for the two new faces together.", "The slab is bare and stoichiometric. A learned potential (PET-OMat) chose its cut and starting positions, from which r²SCAN relaxed it. A reconstruction may have been missed, and no other thickness was tried."], "values": {"surface_energy_J_per_m2": 1.24, "work_function_eV": 4.04, "tensile_surface_stress_averaged_over_directions_N_per_m": 0.8, "outer_atoms_move_out_from_slab_middle_A": {"Zn": -0.31}}, "structure": {"cell": {"a": 4.381, "b": 8.708, "c": 13.153}, "sites": [["Y", "2a", 0, 0, 0], ["Y", "4i", 0, 0, 0.2939], ["Ag", "4h", 0, 0.1856, 0.5], ["Zn", "2d", 0.5, 0, 0.5], ["Zn", "8l", 0, 0.2817, 0.1376], ["Zn", "8l", 0, 0.3593, 0.3367]], "relaxed_in": "r²SCAN", "starting_structure": "a calculated one from the Alexandria database", "slab": {"atoms": 56, "thickness_A": 14.5, "surface_cell": {"a": 8.19, "b": 8.76, "gamma": 105.5}}}, "ground_state": {"method": "r²SCAN", "program": "dft", "energy_above_hull_meV_per_atom": 6, "magnetic_order": "none"}, "notes_on_the_results": {"notes": ["Another cut of this face gives 1.26 J/m², as the mean of its two sides."]}, "run_times": {"this_property": ["The learned potential PET-OMat, first guess at the structure, which DFT may not use (14 atoms): 10 s on 4 vCPUs (AMD EPYC).", "The learned potential PET-OMat, screening and relaxations of candidate slabs, 4 runs (at most 112 atoms): from 40 s (1 face) to 8.1 min (13 faces) on 16 vCPUs, summing to 11 min.", "r²SCAN relaxation in a fixed cell, 5 runs (cell with vacuum): from 44 s (28 atoms, 45 k-points, 4 steps) to 2.3 min (56 atoms, 25 k-points, 4 steps) on 16 vCPUs (Intel Xeon), summing to 6.5 min.", "r²SCAN single point, 9 runs: from 69 s (14 atoms, 1,050 k-points) to 3.5 min (56 atoms, 49 k-points, cell with vacuum) on 16 vCPUs (Intel Xeon), summing to 17 min.", "Together these used 9.2 vCPU-hours.", "These runs were for 5 cuts of its faces together."]}}